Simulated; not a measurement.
{"material": "amorphous Er₂Ti₂O₇ on 4H-SiC", "family": "amorphous insulators on GaN and silicon carbide", "design": {"channel": "4H-SiC", "host": "Ti", "guest": "Er", "share": 0.5, "nitrogen": 0}, "what": "one periodic stack of amorphous Er₂Ti₂O₇ and 4H-SiC(0001), with two interfaces", "formula": "Er18Ti18C120H24O75Si120", "method": "Quenched from the melt with the learned potential PET-MAD, and partly relaxed in r²SCAN (our DFT code) with the channel's inner planes held. The barriers use this stack's line-up, HSE06 edges for the channel, and dielectric-dependent PBE0 edges for the vibrating glass. The channel is two mirrored halves, whose backs are capped with hydrogen and face each other across a gap.", "check_against_measurements": {"summary": "Barriers for holes were compared with 18 photoemission values from three groups, mostly of simple oxides on GaN. A change of insulator within one group's values was 0.63 eV off, against 1.03 eV for predicting no change, but among the metal oxides alone it was hardly better than predicting no change. Barriers for electrons failed the same check (1.6 eV off, no better than no change), and oxynitrides, the interface's own dipole and the other properties are unchecked.", "properties": {"barrier for holes": {"bar": "missed, with an error in a change of 0.63 eV, where 0.5 was allowed and predicting no change gives 1.03", "least_change_taken_as_resolved": "0.65 eV"}}, "failed": {"barrier for electrons": "an error in a change of 1.63 eV, against a bar of 0.50 and 1.60 for predicting no change"}}, "known_limit": "Against 12 measured cases on GaN and SiC, ten of this method's conduction edges were within about 0.8 eV, as often high as low. MgO's was about 3 eV too low, and that of an oxide of Al and Ti 1.5 eV too high. So a change in the barrier for electrons between insulators was no better than predicting none. Where our DFT code holds a lanthanide's 4f shell in the core, it uses pslibrary's PAW files with an added f projector. That projector was set by agreement with VASP, so a repeat in VASP isn't wholly independent.", "caveats": ["The learned potential treated Er as Y. DFT has Er with its 4f shell in the core, so the edges leave out any 4f levels.", "By our own rule, a cell is partly crystallised if its cations' strongest Bragg peak is over half a perfect crystal's. Glassy ones have 0.15 to 0.4 of it, and some lie between.", "The hybrid's gaps of these glasses can miss those of real films by about 2 eV either way. Silica's is 9.9 eV against a measured 8.9 (Afanas'ev and Stesmans, 2000), and MgO's barriers on GaN are 2.3 eV for holes and 0.1 for electrons, against a measured 1.2 and 2.8 (Supardan and colleagues, 2019)."], "quench_ps": 13.8, "partly_crystallised": false, "strongest_bragg_peak_of_the_cations": 0.33, "barriers_ev": {"electrons": 0.247, "holes": 1.98}, "r2scan_gap_at_one_k_point_ev": 2.045, "largest_force_left_ev_angstrom": 0.069, "structure_from_learned_potential": {"lattice_angstrom": [[9.228, 5.328, 0.0], [-9.228, 5.328, 0.0], [0.0, 0.0, 44.723]], "sites_fractional": [["Si", 0.9968, 0.5012, 0.6126], ["Si", 0.1628, 0.8359, 0.6136], ["Si", 0.9979, 0.0005, 0.6128], ["Si", 0.1662, 0.3376, 0.6131], ["Si", 0.3344, 0.6694, 0.6133], ["Si", 0.3369, 0.1676, 0.614], ["Si", 0.4948, 0.4967, 0.6146], ["Si", 0.6674, 0.839, 0.6135], ["Si", 0.5009, 0.0014, 0.6136], ["Si", 0.6659, 0.3375, 0.6129], ["Si", 0.8335, 0.6696, 0.6129], ["Si", 0.8358, 0.1703, 0.6122], ["C", 0.1662, 0.669, 0.6001], ["C", 0.3323, 0.0002, 0.5993], ["C", 0.1679, 0.169, 0.6006], ["C", 0.3332, 0.502, 0.5991], ["C", 0.5, 0.8346, 0.599], ["C", 0.499, 0.3348, 0.5989], ["C", 0.6635, 0.667, 0.6009], ["C", 0.8337, 0.0029, 0.5983], ["C", 0.6677, 0.1702, 0.5996], ["C", 0.8322, 0.5028, 0.5985], ["C", 0.9983, 0.8351, 0.5984], ["C", 0.0006, 0.3364, 0.5984], ["Si", 0.1668, 0.6673, 0.557], ["Si", 0.333, 0.0, 0.557], ["Si", 0.1671, 0.1671, 0.5572], ["Si", 0.3336, 0.5004, 0.5567], ["Si", 0.4999, 0.8334, 0.5568], ["Si", 0.4997, 0.3336, 0.5567], ["Si", 0.6656, 0.6664, 0.5573], ["Si", 0.8333, 0.0004, 0.5564], ["Si", 0.6667, 0.1673, 0.5569], ["Si", 0.833, 0.5005, 0.5564], ["Si", 0.9997, 0.8336, 0.5564], ["Si", 0.0002, 0.3338, 0.5564], ["C", 0.1667, 0.5, 0.5425], ["C", 0.3333, 0.8333, 0.5425], ["C", 0.1667, 1.0, 0.5425], ["C", 0.3333, 0.3333, 0.5425], ["C", 0.5, 0.6667, 0.5425], ["C", 0.5, 0.1667, 0.5425], ["C", 0.6667, 0.5, 0.5425], ["C", 0.8333, 0.8333, 0.5425], ["C", 0.6667, 1.0, 0.5425], ["C", 0.8333, 0.3333, 0.5425], ["C", 0.0, 0.6667, 0.5425], ["C", 0.0, 0.1667, 0.5425], ["Si", 0.1667, 0.5, 0.5002], ["Si", 0.3333, 0.8333, 0.5002], ["Si", 0.1667, 1.0, 0.5002], ["Si", 0.3333, 0.3333, 0.5002], ["Si", 0.5, 0.6667, 0.5002], ["Si", 0.5, 0.1667, 0.5002], ["Si", 0.6667, 0.5, 0.5002], ["Si", 0.8333, 0.8333, 0.5002], ["Si", 0.6667, 1.0, 0.5002], ["Si", 0.8333, 0.3333, 0.5002], ["Si", 0.0, 0.6667, 0.5002], ["Si", 0.0, 0.1667, 0.5002], ["C", 0.1667, 0.6667, 0.4861], ["C", 0.3333, 0.0, 0.4861], ["C", 0.1667, 0.1667, 0.4861], ["C", 0.3333, 0.5, 0.4861], ["C", 0.5, 0.8333, 0.4861], ["C", 0.5, 0.3333, 0.4861], ["C", 0.6667, 0.6667, 0.4861], ["C", 0.8333, 0.0, 0.4861], ["C", 0.6667, 0.1667, 0.4861], ["C", 0.8333, 0.5, 0.4861], ["C", 0.0, 0.8333, 0.4861], ["C", 0.0, 0.3333, 0.4861], ["Si", 0.1667, 0.6667, 0.4438], ["Si", 0.3333, 0.0, 0.4438], ["Si", 0.1667, 0.1667, 0.4438], ["Si", 0.3333, 0.5, 0.4438], ["Si", 0.5, 0.8333, 0.4438], ["Si", 0.5, 0.3333, 0.4438], ["Si", 0.6667, 0.6667, 0.4438], ["Si", 0.8333, 0.0, 0.4438], ["Si", 0.6667, 0.1667, 0.4438], ["Si", 0.8333, 0.5, 0.4438], ["Si", 0.0, 0.8333, 0.4438], ["Si", 0.0, 0.3333, 0.4438], ["C", 1.0, 0.5, 0.4299], ["C", 0.1667, 0.8333, 0.4299], ["C", 0.0, 0.0, 0.4299], ["C", 0.1667, 0.3333, 0.4299], ["C", 0.3333, 0.6667, 0.4299], ["C", 0.3333, 0.1667, 0.4299], ["C", 0.5, 0.5, 0.4299], ["C", 0.6667, 0.8333, 0.4299], ["C", 0.5, 1.0, 0.4299], ["C", 0.6667, 0.3333, 0.4299], ["C", 0.8333, 0.6667, 0.4299], ["C", 0.8333, 0.1667, 0.4299], ["Si", 1.0, 0.5, 0.3876], ["Si", 0.1667, 0.8333, 0.3876], ["Si", 0.0, 0.0, 0.3876], ["Si", 0.1667, 0.3333, 0.3876], ["Si", 0.3333, 0.6667, 0.3876], ["Si", 0.3333, 0.1667, 0.3876], ["Si", 0.5, 0.5, 0.3876], ["Si", 0.6667, 0.8333, 0.3876], ["Si", 0.5, 1.0, 0.3876], ["Si", 0.6667, 0.3333, 0.3876], ["Si", 0.8333, 0.6667, 0.3876], ["Si", 0.8333, 0.1667, 0.3876], ["C", 0.1667, 0.6667, 0.3735], ["C", 0.3333, 0.0, 0.3735], ["C", 0.1667, 0.1667, 0.3735], ["C", 0.3333, 0.5, 0.3735], ["C", 0.5, 0.8333, 0.3735], ["C", 0.5, 0.3333, 0.3735], ["C", 0.6667, 0.6667, 0.3735], ["C", 0.8333, 0.0, 0.3735], ["C", 0.6667, 0.1667, 0.3735], ["C", 0.8333, 0.5, 0.3735], ["C", 0.0, 0.8333, 0.3735], ["C", 0.0, 0.3333, 0.3735], ["H", 0.1667, 0.6667, 0.3495], ["H", 0.3333, 0.0, 0.3495], ["H", 0.1667, 0.1667, 0.3495], ["H", 0.3333, 0.5, 0.3495], ["H", 0.5, 0.8333, 0.3495], ["H", 0.5, 0.3333, 0.3495], ["H", 0.6667, 0.6667, 0.3495], ["H", 0.8333, 0.0, 0.3495], ["H", 0.6667, 0.1667, 0.3495], ["H", 0.8333, 0.5, 0.3495], ["H", 0.0, 0.8333, 0.3495], ["H", 0.0, 0.3333, 0.3495], ["Si", 0.9992, 0.4999, 0.0011], ["Si", 0.1687, 0.8349, 0.0006], ["Si", 0.9988, 0.0011, 0.0008], ["Si", 0.1636, 0.3352, 0.9997], ["Si", 0.3316, 0.6671, 0.001], ["Si", 0.3334, 0.1675, 0.0], ["Si", 0.5008, 0.4959, 0.9984], ["Si", 0.6659, 0.8313, 0.9984], ["Si", 0.4977, 0.9984, 0.9997], ["Si", 0.6665, 0.3322, 0.9992], ["Si", 0.8346, 0.6662, 0.9986], ["Si", 0.8266, 0.1631, 0.9992], ["C", 0.1656, 0.6663, 0.0148], ["C", 0.3339, 0.0017, 0.0144], ["C", 0.1668, 0.1695, 0.0135], ["C", 0.3337, 0.4994, 0.013], ["C", 0.4999, 0.8327, 0.0134], ["C", 0.5006, 0.3322, 0.0139], ["C", 0.6662, 0.6648, 0.0127], ["C", 0.8302, 0.9984, 0.0138], ["C", 0.6634, 0.1655, 0.014], ["C", 0.832, 0.4992, 0.0136], ["C", 0.9996, 0.8333, 0.0137], ["C", 0.9964, 0.3308, 0.0137], ["Si", 0.1665, 0.6667, 0.0567], ["Si", 0.3338, 0.0007, 0.0564], ["Si", 0.1669, 0.1675, 0.0562], ["Si", 0.3337, 0.4997, 0.0559], ["Si", 0.5004, 0.8334, 0.0561], ["Si", 0.5004, 0.3332, 0.0561], ["Si", 0.6666, 0.6663, 0.0555], ["Si", 0.8323, 0.9995, 0.056], ["Si", 0.6659, 0.1666, 0.0561], ["Si", 0.8327, 0.4998, 0.0561], ["Si", 0.9996, 0.833, 0.0561], ["Si", 0.9992, 0.3324, 0.0562], ["C", 0.1667, 0.5, 0.0703], ["C", 0.3333, 0.8333, 0.0703], ["C", 0.1667, 1.0, 0.0703], ["C", 0.3333, 0.3333, 0.0703], ["C", 0.5, 0.6667, 0.0703], ["C", 0.5, 0.1667, 0.0703], ["C", 0.6667, 0.5, 0.0703], ["C", 0.8333, 0.8333, 0.0703], ["C", 0.6667, 1.0, 0.0703], ["C", 0.8333, 0.3333, 0.0703], ["C", 0.0, 0.6667, 0.0703], ["C", 0.0, 0.1667, 0.0703], ["Si", 0.1667, 0.5, 0.1126], ["Si", 0.3333, 0.8333, 0.1126], ["Si", 0.1667, 1.0, 0.1126], ["Si", 0.3333, 0.3333, 0.1126], ["Si", 0.5, 0.6667, 0.1126], ["Si", 0.5, 0.1667, 0.1126], ["Si", 0.6667, 0.5, 0.1126], ["Si", 0.8333, 0.8333, 0.1126], ["Si", 0.6667, 1.0, 0.1126], ["Si", 0.8333, 0.3333, 0.1126], ["Si", 0.0, 0.6667, 0.1126], ["Si", 0.0, 0.1667, 0.1126], ["C", 0.1667, 0.6667, 0.1267], ["C", 0.3333, 0.0, 0.1267], ["C", 0.1667, 0.1667, 0.1267], ["C", 0.3333, 0.5, 0.1267], ["C", 0.5, 0.8333, 0.1267], ["C", 0.5, 0.3333, 0.1267], ["C", 0.6667, 0.6667, 0.1267], ["C", 0.8333, 0.0, 0.1267], ["C", 0.6667, 0.1667, 0.1267], ["C", 0.8333, 0.5, 0.1267], ["C", 0.0, 0.8333, 0.1267], ["C", 0.0, 0.3333, 0.1267], ["Si", 0.1667, 0.6667, 0.1689], ["Si", 0.3333, 0.0, 0.1689], ["Si", 0.1667, 0.1667, 0.1689], ["Si", 0.3333, 0.5, 0.1689], ["Si", 0.5, 0.8333, 0.1689], ["Si", 0.5, 0.3333, 0.1689], ["Si", 0.6667, 0.6667, 0.1689], ["Si", 0.8333, 0.0, 0.1689], ["Si", 0.6667, 0.1667, 0.1689], ["Si", 0.8333, 0.5, 0.1689], ["Si", 0.0, 0.8333, 0.1689], ["Si", 0.0, 0.3333, 0.1689], ["C", 1.0, 0.5, 0.1829], ["C", 0.1667, 0.8333, 0.1829], ["C", 0.0, 0.0, 0.1829], ["C", 0.1667, 0.3333, 0.1829], ["C", 0.3333, 0.6667, 0.1829], ["C", 0.3333, 0.1667, 0.1829], ["C", 0.5, 0.5, 0.1829], ["C", 0.6667, 0.8333, 0.1829], ["C", 0.5, 1.0, 0.1829], ["C", 0.6667, 0.3333, 0.1829], ["C", 0.8333, 0.6667, 0.1829], ["C", 0.8333, 0.1667, 0.1829], ["Si", 1.0, 0.5, 0.2252], ["Si", 0.1667, 0.8333, 0.2252], ["Si", 0.0, 0.0, 0.2252], ["Si", 0.1667, 0.3333, 0.2252], ["Si", 0.3333, 0.6667, 0.2252], ["Si", 0.3333, 0.1667, 0.2252], ["Si", 0.5, 0.5, 0.2252], ["Si", 0.6667, 0.8333, 0.2252], ["Si", 0.5, 1.0, 0.2252], ["Si", 0.6667, 0.3333, 0.2252], ["Si", 0.8333, 0.6667, 0.2252], ["Si", 0.8333, 0.1667, 0.2252], ["C", 0.1667, 0.6667, 0.2393], ["C", 0.3333, 0.0, 0.2393], ["C", 0.1667, 0.1667, 0.2393], ["C", 0.3333, 0.5, 0.2393], ["C", 0.5, 0.8333, 0.2393], ["C", 0.5, 0.3333, 0.2393], ["C", 0.6667, 0.6667, 0.2393], ["C", 0.8333, 0.0, 0.2393], ["C", 0.6667, 0.1667, 0.2393], ["C", 0.8333, 0.5, 0.2393], ["C", 0.0, 0.8333, 0.2393], ["C", 0.0, 0.3333, 0.2393], ["H", 0.1667, 0.6667, 0.2632], ["H", 0.3333, 0.0, 0.2632], ["H", 0.1667, 0.1667, 0.2632], ["H", 0.3333, 0.5, 0.2632], ["H", 0.5, 0.8333, 0.2632], ["H", 0.5, 0.3333, 0.2632], ["H", 0.6667, 0.6667, 0.2632], ["H", 0.8333, 0.0, 0.2632], ["H", 0.6667, 0.1667, 0.2632], ["H", 0.8333, 0.5, 0.2632], ["H", 0.0, 0.8333, 0.2632], ["H", 0.0, 0.3333, 0.2632], ["O", 0.3039, 0.5467, 0.9122], ["O", 0.8931, 0.6983, 0.8988], ["O", 0.5974, 0.2974, 0.8255], ["Er", 0.0579, 0.6621, 0.7404], ["Ti", 0.0086, 0.3461, 0.6768], ["Ti", 0.339, 0.5254, 0.6753], ["O", 0.8934, 0.5716, 0.8157], ["O", 0.0715, 0.5412, 0.9077], ["Er", 0.3964, 0.9148, 0.7665], ["Er", 0.4445, 0.2807, 0.8626], ["Ti", 0.4845, 0.3022, 0.6805], ["O", 0.1716, 0.475, 0.6996], ["O", 0.0087, 0.5041, 0.9645], ["O", 0.4925, 0.155, 0.921], ["O", 0.4689, 0.4749, 0.6518], ["O", 0.1069, 0.2803, 0.7923], ["O", 0.9814, 0.7689, 0.7739], ["O", 0.3393, 0.6641, 0.6506], ["O", 0.5262, 0.6961, 0.8109], ["Ti", 0.2578, 0.13, 0.7269], ["Er", 0.3135, 0.4524, 0.8101], ["O", 0.354, 0.3013, 0.9087], ["O", 0.9603, 0.2003, 0.7028], ["Er", 0.752, 0.6822, 0.7957], ["Er", 0.4387, 0.9315, 0.8561], ["Er", 0.3371, 0.9265, 0.6819], ["O", 0.8548, 0.1763, 0.6493], ["O", 0.3215, 0.6631, 0.9638], ["O", 0.1584, 0.9763, 0.7008], ["O", 0.8027, 0.1567, 0.9631], ["O", 0.7604, 0.7266, 0.8465], ["O", 0.957, 0.0544, 0.9013], ["Ti", 0.6994, 0.6129, 0.8814], ["Ti", 0.1737, 0.5157, 0.9403], ["Er", 0.1089, 0.8748, 0.8743], ["O", 0.9767, 0.4875, 0.6491], ["O", 0.3316, 0.1114, 0.7659], ["O", 0.3394, 0.304, 0.7057], ["Ti", 0.8227, 0.5101, 0.6766], ["O", 0.1559, 0.3474, 0.9619], ["Er", 0.8274, 0.125, 0.878], ["O", 0.6654, 0.8255, 0.9617], ["O", 0.1891, 0.844, 0.9648], ["O", 0.1496, 0.8408, 0.6503], ["O", 0.5352, 0.831, 0.7519], ["O", 0.6424, 0.4381, 0.9042], ["O", 0.5212, 0.9822, 0.8095], ["Ti", 0.4936, 0.6473, 0.7451], ["O", 0.5279, 0.4688, 0.7878], ["O", 0.185, 0.7374, 0.8527], ["O", 0.9981, 0.0095, 0.9646], ["Ti", 0.4938, 0.2886, 0.7921], ["O", 0.8804, 0.3961, 0.6978], ["O", 0.636, 0.0028, 0.9079], ["O", 0.8304, 0.9387, 0.7937], ["O", 0.3165, 0.5191, 0.7619], ["O", 0.3597, 0.1732, 0.6506], ["Ti", 0.6655, 0.1493, 0.9343], ["O", 0.3312, 0.0486, 0.8647], ["Er", 0.8635, 0.5077, 0.928], ["O", 0.8635, 0.9006, 0.6995], ["O", 0.8432, 0.667, 0.9619], ["O", 0.9617, 0.4342, 0.7572], ["Ti", 0.3148, 0.9692, 0.9352], ["Ti", 0.7184, 0.0252, 0.8074], ["Er", 0.7043, 0.237, 0.7256], ["O", 0.0752, 0.9001, 0.8266], ["O", 0.3333, 0.171, 0.963], ["O", 0.1806, 0.4628, 0.8503], ["Ti", 0.9885, 0.8557, 0.6786], ["Ti", 0.0643, 0.7374, 0.8088], ["O", 0.6815, 0.8651, 0.6498], ["O", 0.5027, 0.9976, 0.6493], ["O", 0.4635, 0.6224, 0.7045], ["O", 0.3264, 0.8468, 0.9099], ["Er", 0.1454, 0.1685, 0.9309], ["O", 0.4649, 0.1475, 0.7056], ["O", 0.4234, 0.7266, 0.8704], ["O", 0.6697, 0.3324, 0.9617], ["O", 0.5146, 0.5216, 0.8597], ["O", 0.2058, 0.7368, 0.7861], ["O", 0.801, 0.2812, 0.909], ["O", 0.6726, 0.936, 0.8497], ["O", 0.4934, 0.9922, 0.9628], ["Er", 0.492, 0.7758, 0.9252], ["O", 0.4995, 0.4728, 0.9619], ["O", 0.9469, 0.6812, 0.6996], ["O", 0.8252, 0.1911, 0.829], ["O", 0.2748, 0.8169, 0.7253], ["Er", 0.7819, 0.9444, 0.7434], ["O", 0.165, 0.3564, 0.65], ["Ti", 0.4944, 0.3315, 0.9345], ["Er", 0.8204, 0.3514, 0.7978], ["Er", 0.8544, 0.8452, 0.932], ["O", 0.6563, 0.7301, 0.9024], ["O", 0.1609, 0.978, 0.9184], ["Er", 0.1111, 0.0803, 0.7944], ["O", 0.7514, 0.1196, 0.7688], ["O", 0.8449, 0.6733, 0.6499], ["O", 0.6863, 0.7052, 0.7506], ["O", 0.638, 0.2989, 0.7663], ["O", 0.1, 0.1191, 0.7449], ["O", 0.6871, 0.0228, 0.7047], ["O", 0.6599, 0.4297, 0.7009], ["Er", 0.1026, 0.3422, 0.7456], ["Ti", 0.7984, 0.0096, 0.6761], ["O", 0.6636, 0.3563, 0.6496], ["Ti", 0.578, 0.7284, 0.8481], ["Ti", 0.2164, 0.5985, 0.8753], ["O", 0.9847, 0.9882, 0.6495], ["O", 0.3206, 0.2466, 0.8192]]}, "structure_after_r2scan": {"lattice_angstrom": [[9.228, 5.328, 0.0], [-9.228, 5.328, 0.0], [0.0, 0.0, 44.723]], "sites_fractional": [["Si", 0.9963, 0.4996, 0.6131], ["Si", 0.1636, 0.8358, 0.6135], ["Si", 0.9974, 0.9995, 0.6129], ["Si", 0.1652, 0.3372, 0.6136], ["Si", 0.3342, 0.6686, 0.613], ["Si", 0.3371, 0.1672, 0.6142], ["Si", 0.4935, 0.4959, 0.6143], ["Si", 0.667, 0.8377, 0.6135], ["Si", 0.5002, 0.0001, 0.6138], ["Si", 0.6655, 0.3365, 0.6133], ["Si", 0.8339, 0.6691, 0.613], ["Si", 0.8359, 0.169, 0.6131], ["C", 0.1656, 0.6681, 0.6003], ["C", 0.3326, 0.0001, 0.5993], ["C", 0.1676, 0.1687, 0.6011], ["C", 0.332, 0.501, 0.599], ["C", 0.5, 0.834, 0.5989], ["C", 0.499, 0.3344, 0.599], ["C", 0.6636, 0.6662, 0.601], ["C", 0.8333, 0.0022, 0.5986], ["C", 0.6679, 0.1693, 0.6001], ["C", 0.8321, 0.502, 0.5988], ["C", 0.9986, 0.8346, 0.5985], ["C", 0.9996, 0.3351, 0.5988], ["Si", 0.1666, 0.667, 0.5571], ["Si", 0.3331, 0.9999, 0.557], ["Si", 0.167, 0.167, 0.5574], ["Si", 0.3332, 0.5, 0.5567], ["Si", 0.4999, 0.8333, 0.5567], ["Si", 0.4997, 0.3335, 0.5568], ["Si", 0.6657, 0.6662, 0.5573], ["Si", 0.8332, 0.0004, 0.5565], ["Si", 0.667, 0.1672, 0.5571], ["Si", 0.833, 0.5002, 0.5566], ["Si", 0.9998, 0.8335, 0.5565], ["Si", 0.9999, 0.3335, 0.5566], ["C", 0.1667, 0.5, 0.5425], ["C", 0.3333, 0.8333, 0.5425], ["C", 0.1667, 1.0, 0.5425], ["C", 0.3333, 0.3333, 0.5425], ["C", 0.5, 0.6667, 0.5425], ["C", 0.5, 0.1667, 0.5425], ["C", 0.6667, 0.5, 0.5425], ["C", 0.8333, 0.8333, 0.5425], ["C", 0.6667, 1.0, 0.5425], ["C", 0.8333, 0.3333, 0.5425], ["C", 0.0, 0.6667, 0.5425], ["C", 0.0, 0.1667, 0.5425], ["Si", 0.1667, 0.5, 0.5002], ["Si", 0.3333, 0.8333, 0.5002], ["Si", 0.1667, 1.0, 0.5002], ["Si", 0.3333, 0.3333, 0.5002], ["Si", 0.5, 0.6667, 0.5002], ["Si", 0.5, 0.1667, 0.5002], ["Si", 0.6667, 0.5, 0.5002], ["Si", 0.8333, 0.8333, 0.5002], ["Si", 0.6667, 1.0, 0.5002], ["Si", 0.8333, 0.3333, 0.5002], ["Si", 0.0, 0.6667, 0.5002], ["Si", 0.0, 0.1667, 0.5002], ["C", 0.1667, 0.6667, 0.4861], ["C", 0.3333, 0.0, 0.4861], ["C", 0.1667, 0.1667, 0.4861], ["C", 0.3333, 0.5, 0.4861], ["C", 0.5, 0.8333, 0.4861], ["C", 0.5, 0.3333, 0.4861], ["C", 0.6667, 0.6667, 0.4861], ["C", 0.8333, 0.0, 0.4861], ["C", 0.6667, 0.1667, 0.4861], ["C", 0.8333, 0.5, 0.4861], ["C", 0.0, 0.8333, 0.4861], ["C", 0.0, 0.3333, 0.4861], ["Si", 0.1667, 0.6667, 0.4438], ["Si", 0.3333, 0.0, 0.4438], ["Si", 0.1667, 0.1667, 0.4438], ["Si", 0.3333, 0.5, 0.4438], ["Si", 0.5, 0.8333, 0.4438], ["Si", 0.5, 0.3333, 0.4438], ["Si", 0.6667, 0.6667, 0.4438], ["Si", 0.8333, 0.0, 0.4438], ["Si", 0.6667, 0.1667, 0.4438], ["Si", 0.8333, 0.5, 0.4438], ["Si", 0.0, 0.8333, 0.4438], ["Si", 0.0, 0.3333, 0.4438], ["C", 1.0, 0.5, 0.4299], ["C", 0.1667, 0.8333, 0.4299], ["C", 0.0, 0.0, 0.4299], ["C", 0.1667, 0.3333, 0.4299], ["C", 0.3333, 0.6667, 0.4299], ["C", 0.3333, 0.1667, 0.4299], ["C", 0.5, 0.5, 0.4299], ["C", 0.6667, 0.8333, 0.4299], ["C", 0.5, 1.0, 0.4299], ["C", 0.6667, 0.3333, 0.4299], ["C", 0.8333, 0.6667, 0.4299], ["C", 0.8333, 0.1667, 0.4299], ["Si", 1.0, 0.5, 0.3876], ["Si", 0.1667, 0.8333, 0.3876], ["Si", 0.0, 0.0, 0.3876], ["Si", 0.1667, 0.3333, 0.3876], ["Si", 0.3333, 0.6667, 0.3876], ["Si", 0.3333, 0.1667, 0.3876], ["Si", 0.5, 0.5, 0.3876], ["Si", 0.6667, 0.8333, 0.3876], ["Si", 0.5, 1.0, 0.3876], ["Si", 0.6667, 0.3333, 0.3876], ["Si", 0.8333, 0.6667, 0.3876], ["Si", 0.8333, 0.1667, 0.3876], ["C", 0.1667, 0.6667, 0.3735], ["C", 0.3333, 0.0, 0.3735], ["C", 0.1667, 0.1667, 0.3735], ["C", 0.3333, 0.5, 0.3735], ["C", 0.5, 0.8333, 0.3735], ["C", 0.5, 0.3333, 0.3735], ["C", 0.6667, 0.6667, 0.3735], ["C", 0.8333, 0.0, 0.3735], ["C", 0.6667, 0.1667, 0.3735], ["C", 0.8333, 0.5, 0.3735], ["C", 0.0, 0.8333, 0.3735], ["C", 0.0, 0.3333, 0.3735], ["H", 0.1667, 0.6667, 0.3495], ["H", 0.3333, 0.0, 0.3495], ["H", 0.1667, 0.1667, 0.3495], ["H", 0.3333, 0.5, 0.3495], ["H", 0.5, 0.8333, 0.3495], ["H", 0.5, 0.3333, 0.3495], ["H", 0.6667, 0.6667, 0.3495], ["H", 0.8333, 0.0, 0.3495], ["H", 0.6667, 0.1667, 0.3495], ["H", 0.8333, 0.5, 0.3495], ["H", 0.0, 0.8333, 0.3495], ["H", 0.0, 0.3333, 0.3495], ["Si", 0.0013, 0.4991, 0.0006], ["Si", 0.1696, 0.8341, 0.0002], ["Si", 0.0002, 0.9994, 0.0002], ["Si", 0.1646, 0.3333, 0.9993], ["Si", 0.3332, 0.666, 0.0006], ["Si", 0.3343, 0.166, 0.9998], ["Si", 0.5016, 0.4945, 0.9981], ["Si", 0.6676, 0.8298, 0.9977], ["Si", 0.4988, 0.9973, 0.9996], ["Si", 0.6683, 0.3311, 0.9989], ["Si", 0.836, 0.6647, 0.9981], ["Si", 0.8279, 0.1622, 0.9991], ["C", 0.1673, 0.6659, 0.0143], ["C", 0.3347, 0.0005, 0.0142], ["C", 0.1676, 0.1678, 0.0132], ["C", 0.3345, 0.4982, 0.0127], ["C", 0.5015, 0.8316, 0.013], ["C", 0.5017, 0.331, 0.0135], ["C", 0.6674, 0.6636, 0.0122], ["C", 0.8319, 0.9975, 0.0132], ["C", 0.6645, 0.1646, 0.0138], ["C", 0.8338, 0.4983, 0.0131], ["C", 0.0006, 0.832, 0.0134], ["C", 0.9978, 0.33, 0.0134], ["Si", 0.1667, 0.6666, 0.0564], ["Si", 0.3339, 0.0005, 0.0562], ["Si", 0.1669, 0.1672, 0.056], ["Si", 0.3337, 0.4995, 0.0558], ["Si", 0.5006, 0.8331, 0.0558], ["Si", 0.5006, 0.3328, 0.0559], ["Si", 0.6668, 0.666, 0.0553], ["Si", 0.8325, 0.9992, 0.0557], ["Si", 0.6659, 0.1664, 0.056], ["Si", 0.8331, 0.4997, 0.0559], ["Si", 0.9997, 0.8327, 0.0559], ["Si", 0.9993, 0.3322, 0.056], ["C", 0.1667, 0.5, 0.0703], ["C", 0.3333, 0.8333, 0.0703], ["C", 0.1667, 1.0, 0.0703], ["C", 0.3333, 0.3333, 0.0703], ["C", 0.5, 0.6667, 0.0703], ["C", 0.5, 0.1667, 0.0703], ["C", 0.6667, 0.5, 0.0703], ["C", 0.8333, 0.8333, 0.0703], ["C", 0.6667, 1.0, 0.0703], ["C", 0.8333, 0.3333, 0.0703], ["C", 0.0, 0.6667, 0.0703], ["C", 0.0, 0.1667, 0.0703], ["Si", 0.1667, 0.5, 0.1126], ["Si", 0.3333, 0.8333, 0.1126], ["Si", 0.1667, 1.0, 0.1126], ["Si", 0.3333, 0.3333, 0.1126], ["Si", 0.5, 0.6667, 0.1126], ["Si", 0.5, 0.1667, 0.1126], ["Si", 0.6667, 0.5, 0.1126], ["Si", 0.8333, 0.8333, 0.1126], ["Si", 0.6667, 1.0, 0.1126], ["Si", 0.8333, 0.3333, 0.1126], ["Si", 0.0, 0.6667, 0.1126], ["Si", 0.0, 0.1667, 0.1126], ["C", 0.1667, 0.6667, 0.1267], ["C", 0.3333, 0.0, 0.1267], ["C", 0.1667, 0.1667, 0.1267], ["C", 0.3333, 0.5, 0.1267], ["C", 0.5, 0.8333, 0.1267], ["C", 0.5, 0.3333, 0.1267], ["C", 0.6667, 0.6667, 0.1267], ["C", 0.8333, 0.0, 0.1267], ["C", 0.6667, 0.1667, 0.1267], ["C", 0.8333, 0.5, 0.1267], ["C", 0.0, 0.8333, 0.1267], ["C", 0.0, 0.3333, 0.1267], ["Si", 0.1667, 0.6667, 0.1689], ["Si", 0.3333, 0.0, 0.1689], ["Si", 0.1667, 0.1667, 0.1689], ["Si", 0.3333, 0.5, 0.1689], ["Si", 0.5, 0.8333, 0.1689], ["Si", 0.5, 0.3333, 0.1689], ["Si", 0.6667, 0.6667, 0.1689], ["Si", 0.8333, 0.0, 0.1689], ["Si", 0.6667, 0.1667, 0.1689], ["Si", 0.8333, 0.5, 0.1689], ["Si", 0.0, 0.8333, 0.1689], ["Si", 0.0, 0.3333, 0.1689], ["C", 1.0, 0.5, 0.1829], ["C", 0.1667, 0.8333, 0.1829], ["C", 0.0, 0.0, 0.1829], ["C", 0.1667, 0.3333, 0.1829], ["C", 0.3333, 0.6667, 0.1829], ["C", 0.3333, 0.1667, 0.1829], ["C", 0.5, 0.5, 0.1829], ["C", 0.6667, 0.8333, 0.1829], ["C", 0.5, 1.0, 0.1829], ["C", 0.6667, 0.3333, 0.1829], ["C", 0.8333, 0.6667, 0.1829], ["C", 0.8333, 0.1667, 0.1829], ["Si", 1.0, 0.5, 0.2252], ["Si", 0.1667, 0.8333, 0.2252], ["Si", 0.0, 0.0, 0.2252], ["Si", 0.1667, 0.3333, 0.2252], ["Si", 0.3333, 0.6667, 0.2252], ["Si", 0.3333, 0.1667, 0.2252], ["Si", 0.5, 0.5, 0.2252], ["Si", 0.6667, 0.8333, 0.2252], ["Si", 0.5, 1.0, 0.2252], ["Si", 0.6667, 0.3333, 0.2252], ["Si", 0.8333, 0.6667, 0.2252], ["Si", 0.8333, 0.1667, 0.2252], ["C", 0.1667, 0.6667, 0.2393], ["C", 0.3333, 0.0, 0.2393], ["C", 0.1667, 0.1667, 0.2393], ["C", 0.3333, 0.5, 0.2393], ["C", 0.5, 0.8333, 0.2393], ["C", 0.5, 0.3333, 0.2393], ["C", 0.6667, 0.6667, 0.2393], ["C", 0.8333, 0.0, 0.2393], ["C", 0.6667, 0.1667, 0.2393], ["C", 0.8333, 0.5, 0.2393], ["C", 0.0, 0.8333, 0.2393], ["C", 0.0, 0.3333, 0.2393], ["H", 0.1667, 0.6667, 0.2632], ["H", 0.3333, 0.0, 0.2632], ["H", 0.1667, 0.1667, 0.2632], ["H", 0.3333, 0.5, 0.2632], ["H", 0.5, 0.8333, 0.2632], ["H", 0.5, 0.3333, 0.2632], ["H", 0.6667, 0.6667, 0.2632], ["H", 0.8333, 0.0, 0.2632], ["H", 0.6667, 0.1667, 0.2632], ["H", 0.8333, 0.5, 0.2632], ["H", 0.0, 0.8333, 0.2632], ["H", 0.0, 0.3333, 0.2632], ["O", 0.3109, 0.5432, 0.9122], ["O", 0.9031, 0.6936, 0.8987], ["O", 0.6122, 0.2805, 0.8276], ["Er", 0.0649, 0.6478, 0.7387], ["Ti", 0.0093, 0.3522, 0.6782], ["Ti", 0.34, 0.5264, 0.6747], ["O", 0.9029, 0.5576, 0.8155], ["O", 0.0752, 0.5299, 0.9067], ["Er", 0.4012, 0.9097, 0.7643], ["Er", 0.4591, 0.2673, 0.8642], ["Ti", 0.4854, 0.3003, 0.6811], ["O", 0.1727, 0.4761, 0.7008], ["O", 0.013, 0.5025, 0.9638], ["O", 0.4952, 0.1518, 0.9202], ["O", 0.4634, 0.4734, 0.6514], ["O", 0.1304, 0.2732, 0.7929], ["O", 0.98, 0.7444, 0.7724], ["O", 0.3397, 0.6634, 0.6503], ["O", 0.5293, 0.6797, 0.8115], ["Ti", 0.2648, 0.1259, 0.727], ["Er", 0.336, 0.4399, 0.8106], ["O", 0.3576, 0.2941, 0.9079], ["O", 0.9554, 0.2122, 0.7072], ["Er", 0.7593, 0.6702, 0.7958], ["Er", 0.4443, 0.9133, 0.8512], ["Er", 0.3383, 0.933, 0.6816], ["O", 0.8574, 0.1725, 0.6505], ["O", 0.3263, 0.6613, 0.9632], ["O", 0.1631, 0.9783, 0.7001], ["O", 0.8048, 0.1559, 0.9629], ["O", 0.7664, 0.7152, 0.8459], ["O", 0.9553, 0.0515, 0.9029], ["Ti", 0.7109, 0.6075, 0.8821], ["Ti", 0.1776, 0.5113, 0.9402], ["Er", 0.1301, 0.8624, 0.874], ["O", 0.9765, 0.4846, 0.6497], ["O", 0.3362, 0.0996, 0.7668], ["O", 0.3351, 0.2978, 0.7067], ["Ti", 0.816, 0.5116, 0.6773], ["O", 0.1595, 0.3428, 0.9612], ["Er", 0.8231, 0.1122, 0.8791], ["O", 0.669, 0.823, 0.9608], ["O", 0.1888, 0.8436, 0.9642], ["O", 0.1525, 0.8429, 0.6503], ["O", 0.5437, 0.8291, 0.7518], ["O", 0.6497, 0.4341, 0.9046], ["O", 0.5358, 0.9737, 0.8064], ["Ti", 0.499, 0.6448, 0.7441], ["O", 0.551, 0.4531, 0.7901], ["O", 0.2025, 0.7279, 0.8515], ["O", 0.0029, 0.0046, 0.9637], ["Ti", 0.5098, 0.271, 0.7939], ["O", 0.8778, 0.4022, 0.6992], ["O", 0.6374, 0.995, 0.9084], ["O", 0.8332, 0.917, 0.7939], ["O", 0.3326, 0.5065, 0.7624], ["O", 0.3598, 0.1712, 0.6508], ["Ti", 0.6671, 0.1452, 0.9344], ["O", 0.3474, 0.0354, 0.8628], ["Er", 0.8688, 0.5016, 0.928], ["O", 0.8704, 0.8999, 0.7], ["O", 0.8453, 0.6637, 0.9612], ["O", 0.9666, 0.4157, 0.7574], ["Ti", 0.3187, 0.9653, 0.935], ["Ti", 0.7323, 0.0124, 0.8078], ["Er", 0.7543, 0.2266, 0.7299], ["O", 0.0869, 0.8875, 0.826], ["O", 0.3347, 0.1689, 0.9625], ["O", 0.2061, 0.4593, 0.8493], ["Ti", 0.9936, 0.8524, 0.6783], ["Ti", 0.0708, 0.7253, 0.807], ["O", 0.6791, 0.86, 0.65], ["O", 0.5001, 0.9936, 0.6494], ["O", 0.4672, 0.6231, 0.7037], ["O", 0.3252, 0.8378, 0.9102], ["Er", 0.1483, 0.1617, 0.9304], ["O", 0.4642, 0.148, 0.7055], ["O", 0.4352, 0.7225, 0.8716], ["O", 0.6723, 0.3303, 0.9613], ["O", 0.5237, 0.508, 0.8593], ["O", 0.2146, 0.7314, 0.7836], ["O", 0.8009, 0.2746, 0.9082], ["O", 0.6764, 0.925, 0.8493], ["O", 0.4944, 0.992, 0.9625], ["Er", 0.4961, 0.7705, 0.9247], ["O", 0.5002, 0.4705, 0.9615], ["O", 0.9547, 0.6829, 0.7002], ["O", 0.8378, 0.1795, 0.8298], ["O", 0.2771, 0.8136, 0.7241], ["Er", 0.7906, 0.93, 0.7442], ["O", 0.1624, 0.3578, 0.6506], ["Ti", 0.4957, 0.3282, 0.9349], ["Er", 0.8309, 0.3379, 0.7996], ["Er", 0.8576, 0.8406, 0.9321], ["O", 0.6622, 0.723, 0.9023], ["O", 0.1708, 0.98, 0.9158], ["Er", 0.1346, 0.0763, 0.7946], ["O", 0.7863, 0.1143, 0.7693], ["O", 0.8477, 0.6744, 0.6501], ["O", 0.6866, 0.6931, 0.7514], ["O", 0.6484, 0.2689, 0.768], ["O", 0.1037, 0.1086, 0.746], ["O", 0.6938, 0.0131, 0.7064], ["O", 0.6527, 0.4519, 0.6989], ["Er", 0.1169, 0.3322, 0.7469], ["Ti", 0.7984, 0.0001, 0.6761], ["O", 0.6637, 0.3548, 0.6501], ["Ti", 0.5835, 0.7127, 0.8486], ["Ti", 0.2286, 0.5875, 0.8752], ["O", 0.9818, 0.9848, 0.6496], ["O", 0.3374, 0.2343, 0.8205]]}, "definitions": "The barrier for holes is the channel's valence edge less the insulator's, and that for electrons is the insulator's conduction edge less the channel's. By our own rule, the glass's valence edge passes over one filled level for every 20 anions, which in oxides usually puts it 0.2 to 0.7 eV under the highest, and with nitrogen can put it further. Its conduction edge passes over up to as many empty levels that are spread over fewer than ten atoms.", "run_times": ["r²SCAN and HSE06 on the channel's crystal in our DFT code (8 atoms): 8 s on 16 vCPUs (Intel Xeon).", "melt, quench and vibrations of the glass with PET-MAD, 6 runs (99 atoms): 1,523 to 1,860 s each on 4 vCPUs (AMD EPYC).", "r²SCAN relaxation of the glass in our DFT code, 6 runs (99 atoms): 269 to 565 s each on 16 vCPUs (Intel Xeon).", "levels of the glass in our DFT code, once with HSE06 and twice with dielectric-dependent PBE0, 6 runs (99 atoms): 310 to 851 s each on 16 vCPUs (Intel Xeon).", "melt and quench of the insulator on the channel with PET-MAD, 10 runs (279 atoms): 729 to 2,580 s each on 16 vCPUs (AMD EPYC, Intel Xeon).", "r²SCAN relaxation of the stack in our DFT code, 10 runs (375 atoms): 301 to 792 s each on 16 vCPUs (Intel Xeon)."]}